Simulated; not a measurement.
{"formula": "MgNiPd4Ga2", "space_group": "P4/mmm", "property": "orbital make-up of the electronic states", "method": {"name": "r²SCAN, with Löwdin's projections of the states", "program": "our DFT code", "known_error": "In our tests on 61 crystals, our DFT code and VASP agreed within 0.05 eV on a centre and 1 point on a share nine times in ten, but another choice of orbitals often changes a share by 10 to 60% of itself, and typically moves a centre by 0.1 eV, or by 0.3 for an early metal's d and 0.7 for a metal's p."}, "notes": ["Our DFT code projects the states on free atoms' orbitals, made orthogonal by Löwdin's method, and our own script averages over energy, so counts and shares are approximate.", "A shell's centre is the mean energy of the middle 80% of its filled states, over all its element's atoms, and its marks are the means around their 10% and 90% points. Its count includes its share of the bonds, so a formally empty shell has one too.", "Energies are from the Fermi level, and states are counted down to −12 eV, or −17 for Ga 4s and Ga 4p. A shell may have gaps between its marks, so its centre is a mean and needn't be a level. Weight in a distant band can pull a mark far out, and the centre too.", "Densities of states are of both spins, and are converged to about 5%, except beside narrow peaks and in dips. Those at the Fermi level are averaged over about 0.1 eV, so beside a steep edge they take in its tail.", "The rest of the states lies in shells that aren't named, such as most elements' outer s, or in no orbital, as between the atoms. Most metals' empty p shells aren't projected on, so their neighbours' counts and shares take in part of that weight."], "values": {"filled_shells": {"Ni 3d": {"electrons_per_atom": 8.9, "centre_eV": -1.1, "lower_mark_eV": -3.3, "upper_mark_eV": -0.5}, "Pd 4d": {"electrons_per_atom": 9.4, "centre_eV": -3.55, "lower_mark_eV": -5.2, "upper_mark_eV": -1.8}, "Ga 4s": {"electrons_per_atom": 1.3, "centre_eV": -7.16, "lower_mark_eV": -9.0, "upper_mark_eV": -1.8}, "Ga 4p": {"electrons_per_atom": 2.4, "centre_eV": -3.83, "lower_mark_eV": -6.2, "upper_mark_eV": -0.8}}, "states_at_the_fermi_level_per_eV_per_atom": 0.19, "mean_states_per_eV_per_atom_in_ranges_from_the_fermi_level": {"−1.5 to 0 eV": 0.9, "−0.3 to 0 eV": 0.2, "0 to 0.3 eV": 0.21, "0 to 1.5 eV": 0.35}, "shares_at_the_fermi_level_percent": {"Ga 4p": 30, "Pd 4d": 28, "Ni 3d": 27, "Ga 4s": 2, "the rest": 13}, "states_at_the_fermi_level_per_eV_per_atom_of_its_element": {"Ni 3d": 0.4, "Pd 4d": 0.11, "Ga 4s": 0.016, "Ga 4p": 0.22}}, "structure": {"cell": {"a": 4.034, "c": 6.919}, "sites": [["Mg", "1a", 0, 0, 0], ["Ni", "1d", 0.5, 0.5, 0.5], ["Pd", "4i", 0, 0.5, 0.2566], ["Ga", "1b", 0, 0, 0.5], ["Ga", "1c", 0.5, 0.5, 0]], "relaxed_in": "r²SCAN", "starting_structure": "a calculated one from the Open Quantum Materials Database"}, "ground_state": {"method": "r²SCAN", "program": "our DFT code", "energy_above_hull_meV_per_atom": 47, "magnetic_order": "none"}, "notes_on_the_results": {"notes": ["Within 1.5 eV of the Fermi level the density of states, per eV and atom and averaged over about 0.1 eV, is highest (1.74) at −0.85 eV. It stays above half of that from −1.13 to −0.38 eV. Within 1.5 eV of the Fermi level it is lowest (0.18) at −0.05 eV."]}, "run_times": {"this_property": ["Our DFT code, r²SCAN single point with density of states (8 atoms, 405 k-points, 2,560-point k-mesh for the density of states): 55 s on 4 vCPUs (Intel Xeon)."]}}